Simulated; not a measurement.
{"property": "hyperfine couplings of a paramagnetic defect, as ESR and ENDOR would see them", "host": "Hf₀.₅Zr₀.₅O₂ in hafnia's polar orthorhombic form, with Hf and Zr in alternate (001) planes", "formula": "HfZrO4", "defect": "Sr on a site of Hf next to Ti on a site of Hf", "symbol": "Sr_Hf–Ti_Hf", "charge": -1, "spin_S": "1/2", "method": "Every coupling is calculated by DFT, and not measured, in the plane-wave PAW program VASP 6.6.1 (a patched build), with the tensors as in Szász, Hornos, Marsman and Gali (Phys. Rev. B 88, 075202). Each is under its method's name: the screened hybrid HSE06; DD-PBE0, an unscreened hybrid with a share of 1/ε∞ = 0.205 of exact exchange (with ε∞ from r²SCAN in our DFT code); the meta-GGA r²SCAN; or the GGA PBEsol. With less exact exchange a trapped carrier tends to spread further. The cell has 144 sites, on r²SCAN's lattice from our DFT code, with the Γ point alone, a cutoff of 400 eV and the PAW files Hf_sv, O, Sr_sv_GW, Ti_sv and Zr_sv_GW. The starting structure and the spin came from an earlier search over sites, shapes and spins, in r²SCAN and HSE06 in our DFT code. HSE06 relaxed it at that spin, aiming at forces under 0.05 eV/Å. Each method was then made self-consistent at that one structure and spin, from HSE06's orbitals. The contact term includes VASP's perturbative term for the core's polarisation at O and Ti, which VASP finds with a GGA's potential in every method. It leaves out the frozen core's polarisation at Hf, Sr and Zr. No quadrupole coupling is given for Hf, as the field gradient there depends too much on the PAW file or on spin–orbit coupling. The calculation is scalar-relativistic, with no spin–orbit coupling, and so has no g shift and no orbital term. It has no vibrations either. Nuclear spins, moments and abundances are from EasySpin's table, after Stone (IAEA INDC(NDS)-0658 and 0650).", "lab_check": "For nuclei other than transition-metal guests' own, the method passed its check against 73 measured couplings of 45 centres: HSE06's median error in a coupling's size was 7%, with 65 within 30%. DD-PBE0's was 7%, r²SCAN's 10% and PBEsol's 19%. HSE06's median error in 16 measured quadrupole couplings' sizes was 8%, and 58 of 71 centres had the point group of their source's model. Signs weren't checked, and many of the measured values were read from abstracts or from others' tables. Another 8 measured centres have no finished calculation.", "known_error": "In tests in HSE06 on a few centres, the largest coupling of the atom with the most spin changed by up to 7% in a cell twice as large (5 centres, in SiC, AlN, Si₃N₄ and HfO₂), by up to 3% with a higher cutoff and finer grids (9 centres), and by under 1% when relaxed further (10). In the first two of those tests, weaker couplings changed by up to 11% and 6%. All of those were at the Γ point. For five more centres in smaller cells of InGaZnO₄, In₂O₃ and ZnO, three of them at a mean-value point, the higher cutoff and finer grids changed none by over 4%. In narrower gaps the spin reaches further, and the errors are larger: for Se⁺ in Si, in PBEsol, 512 sites on a mesh changed the nearest Si's coupling by about 20%, and a weaker one by over a factor of two. Each PAW file was tested on a few small radicals or free ions, against all-electron X2C in PySCF in the same functional, with the coupling's operator by our own code. Each isotope below has VASP's error in a for the worst test with s-like spin, and for the worst with pure p or d spin, whose a comes from polarisation alone, where there was such a test. Those errors are percentages of the all-electron HSE06 value, and a positive one lies on the side away from zero. With p or d spin, much of r²SCAN's and PBEsol's difference from HSE06 in a is this error in the core's treatment, so b and the atoms' spins compare the functionals more fairly. The field gradients weren't tested in that way. Quadrupole couplings of B, Zn, Ga, Ge and In may be somewhat off. Searching 61 defects again, with three times the random moves, found a lower state at 7 of their 183 stable charges (4%).", "definitions": "Couplings are for H = S·A·I, with the state's whole spin S, and include the sign of the isotope's magnetic moment. The isotropic part a is the contact term. The axial part b is half of the dipolar principal value of largest size, so an axial tensor has a + 2b along its axis and a − b across it. At g = 2, 28.0 MHz splits a line by 1 mT. Vzz is the electric field gradient's principal value of largest size, and η is |Vxx − Vyy|/|Vzz|. In the methods other than HSE06, b and Vzz are from the principal values whose axes lie nearest to HSE06's. An atom's spin is the net spin, in electrons, of all the space that is nearer to it than to any other atom, so a vacancy's is shared among its neighbours. The parts by angular momentum are those within its PAW sphere, which misses much of a diffuse orbital and can take in some of a neighbour's. Places are in Å from the defect's middle. They and the axes are in the Cartesian frame of the primitive cell below. A small v is a vacancy.", "notes": ["In the search this charge was never the lowest, at any Fermi level in the gap, so it would be seen only out of equilibrium, as after light or irradiation.", "A small a of Zr is rough, and wasn't used in finding the point group. The couplings were calculated with VASP's fine grid doubled. "], "structure_in_HSE06": {"in_words": "One Ti lies on a 7-fold site of Hf, with 6 O at 1.77 to 2.22 Å. One Sr lies on a 7-fold site of Hf, with 8 O at 2.33 to 3.02 Å. Those two atoms are 3.75 Å apart.", "atoms_as_element_x_y_z_spin": ["Ti 1.43 -1.21 0.02 0.00", "Sr -1.43 1.21 -0.02 0.02", "O 0.56 0.06 -0.87 0.00", "O 1.82 -0.31 1.68 0.00", "O 3.10 -0.35 -0.69 0.00", "O 2.25 -2.60 -1.26 0.00", "O -0.04 -2.27 1.10 0.00", "O 2.56 -2.68 1.23 0.00", "O -2.32 -0.77 -0.85 0.59", "O -2.88 2.48 1.31 0.00", "O -0.77 0.34 2.12 0.00", "O -0.15 2.79 -1.38 0.00", "O -0.05 2.78 1.31 0.01", "O -3.06 2.47 -1.39 0.00", "O -0.46 -2.50 -1.48 0.00", "O -3.01 -2.68 -1.26 0.36"]}, "spin_on_all_atoms_by_element": {"HSE06": {"Hf": -0.02, "O": 1.0, "Sr": 0.02, "Ti": 0.0, "Zr": -0.01}, "DD-PBE0": {"Hf": -0.02, "O": 1.0, "Sr": 0.02, "Ti": 0.0, "Zr": 0.0}, "r²SCAN": {"Hf": -0.02, "O": 1.0, "Sr": 0.02, "Ti": 0.0, "Zr": -0.01}, "PBEsol": {"Hf": -0.01, "O": 0.99, "Sr": 0.02, "Ti": 0.0, "Zr": 0.0}}, "isotopes": {"⁸⁷Sr": {"I": "9/2", "γ/2π_MHz/T": -1.851, "Q_barn": 0.305, "natural_abundance_percent": 7.0, "tests_on_radicals": {"with s-like spin": {"all_electron_a_in_HSE06_MHz": -405, "VASP's_error_percent": {"HSE06": -2, "r²SCAN": 24, "PBEsol": -1}}, "VASP's_error_in_b_in_HSE06_percent": 8}}, "⁴⁷Ti": {"I": "5/2", "γ/2π_MHz/T": -2.404, "Q_barn": 0.302, "natural_abundance_percent": 7.44, "tests_on_radicals": {"with pure d spin": {"all_electron_a_in_HSE06_MHz": 54.8, "VASP's_error_percent": {"HSE06": 21, "r²SCAN": -7}}, "with s-like spin": {"all_electron_a_in_HSE06_MHz": -40.1, "VASP's_error_percent": {"HSE06": -18, "r²SCAN": 28, "PBEsol": -20}}, "VASP's_error_in_b_in_HSE06_percent": 6}}, "¹⁷O": {"I": "5/2", "γ/2π_MHz/T": -5.774, "Q_barn": -0.0256, "natural_abundance_percent": 0.038, "tests_on_radicals": {"with s-like spin": {"all_electron_a_in_HSE06_MHz": -275, "VASP's_error_percent": {"HSE06": 3, "r²SCAN": 15, "PBEsol": 6}}, "with pure p spin": {"all_electron_a_in_HSE06_MHz": -58.8, "VASP's_error_percent": {"HSE06": 5, "r²SCAN": 69, "PBEsol": 19}}, "VASP's_error_in_b_in_HSE06_percent": 2}}, "⁹¹Zr": {"I": "5/2", "γ/2π_MHz/T": -3.975, "Q_barn": -0.176, "natural_abundance_percent": 11.22, "tests_on_radicals": {"with pure d spin": {"all_electron_a_in_HSE06_MHz": 241, "VASP's_error_percent": {"HSE06": 16, "r²SCAN": 58}}, "with s-like spin": {"all_electron_a_in_HSE06_MHz": -255, "VASP's_error_percent": {"HSE06": -12, "r²SCAN": -9, "PBEsol": -10}}, "VASP's_error_in_b_in_HSE06_percent": 0}}, "¹⁷⁷Hf": {"I": "7/2", "γ/2π_MHz/T": 1.728, "Q_barn": 3.37, "natural_abundance_percent": 18.6, "tests_on_radicals": {"with pure d spin": "none", "with s-like spin": {"all_electron_a_in_HSE06_MHz": 511, "VASP's_error_percent": {"HSE06": 10, "r²SCAN": 10, "PBEsol": 12}}, "VASP's_error_in_b_in_HSE06_percent": -7}}}, "about_the_shells": "No symmetry was imposed on the runs. The approximate point group has those of the crystal's operations that keep the nearby atoms within 0.07 Å (0.2 Å in a flexible network, if its bonds match), and the main spins and their couplings within 15%, in HSE06 or on a mesh if one was run. Spins and tensors are averaged over it, since the supercell and its k-point often have less symmetry than the defect. Where they split like nuclei by more than that, the group found is too low. A shell is the nuclei of one element that lie about as far from the defect's middle and whose principal values match within about 5% of the largest, by symmetry or by chance. Its values are their mean, and its place, neighbours and axis are those of one of them. Only the defect's own atoms, those with the most spin and the most strongly coupled are given, and none that lies nearly as close to the defect's image in the next cell. The values are for one frozen structure, whose spin can be gathered on fewer atoms than ESR finds. A real centre that hops or tunnels between like distortions shows their average, and one on another of the host's sites may differ.", "approximate_point_group": "C1", "shells": [{"nucleus": "⁸⁷Sr", "count": 1, "role": "the defect's own", "place_Å": "-1.43 1.21 -0.02", "from_the_nearest_atom_with_the_most_spin_Å": 2.33, "neighbours": "8 O at 2.33 to 3.02 Å", "spin_on_each_atom": {"HSE06": 0.021, "DD-PBE0": 0.021, "r²SCAN": 0.021, "PBEsol": 0.021}, "spin_in_its_sphere_in_HSE06": {"s": 0.007, "p": 0.012, "d": 0.013, "f": 0.003}, "isotropic_a_MHz": {"HSE06": -19.4, "DD-PBE0": -18.9, "r²SCAN": -24.5, "PBEsol": -14.3}, "axial_b_MHz": {"HSE06": -6.75, "DD-PBE0": -6.74, "r²SCAN": -6.82, "PBEsol": -6.73}, "principal_values_in_HSE06_MHz": [-32.9, -12.7, -12.6], "axis_of_b_in_HSE06": "0.43 0.81 0.40", "quadrupole_coupling_eQVzz/h_MHz": {"HSE06": -34.4, "DD-PBE0": -34.0, "r²SCAN": -34.5, "PBEsol": -31.7}, "η_in_HSE06": 0.97}, {"nucleus": "⁴⁷Ti", "count": 1, "role": "the defect's own", "place_Å": "1.43 -1.21 0.02", "from_the_nearest_atom_with_the_most_spin_Å": 3.87, "neighbours": "6 O at 1.77 to 2.22 Å", "spin_on_each_atom": {"HSE06": 0.0, "DD-PBE0": 0.0, "r²SCAN": 0.0, "PBEsol": 0.0}, "isotropic_a_MHz": {"HSE06": 0.01, "DD-PBE0": 0.01, "r²SCAN": 0.03, "PBEsol": 0.02}, "core's_part_of_a_in_HSE06_MHz": -0.01, "axial_b_MHz": {"HSE06": -0.05, "DD-PBE0": -0.05, "r²SCAN": -0.05, "PBEsol": -0.04}, "principal_values_in_HSE06_MHz": [-0.09, 0.07, 0.06], "axis_of_b_in_HSE06": "0.97 -0.01 0.23", "quadrupole_coupling_eQVzz/h_MHz": {"HSE06": -35.5, "DD-PBE0": -35.7, "r²SCAN": -35.3, "PBEsol": -36.6}, "η_in_HSE06": 0.79}, {"nucleus": "¹⁷O", "count": 1, "role": "the one with the most spin in HSE06", "place_Å": "-2.32 -0.77 -0.85", "neighbours": "1 O at 2.07 Å, 1 Hf at 2.08 Å, 1 Zr at 2.10 Å and 1 Sr at 2.33 Å", "spin_on_each_atom": {"HSE06": 0.592, "DD-PBE0": 0.579, "r²SCAN": 0.555, "PBEsol": 0.497}, "spin_in_its_sphere_in_HSE06": {"s": 0.011, "p": 0.507}, "isotropic_a_MHz": {"HSE06": -56.5, "DD-PBE0": -52.1, "r²SCAN": -85.7, "PBEsol": -37.0}, "core's_part_of_a_in_HSE06_MHz": 82.1, "axial_b_MHz": {"HSE06": -95.7, "DD-PBE0": -93.7, "r²SCAN": -90.4, "PBEsol": -78.1}, "principal_values_in_HSE06_MHz": [-248, 39.7, 38.6], "axis_of_b_in_HSE06": "0.22 0.96 0.18", "quadrupole_coupling_eQVzz/h_MHz": {"HSE06": -9.89, "DD-PBE0": -9.61, "r²SCAN": -8.94, "PBEsol": -7.54}, "η_in_HSE06": 0.38}, {"nucleus": "¹⁷O", "count": 1, "place_Å": "-3.01 -2.68 -1.26", "from_the_nearest_atom_with_the_most_spin_Å": 2.07, "neighbours": "1 O at 2.07 Å, 2 Zr at 2.15 to 2.40 Å and 2 Hf at 2.16 to 2.27 Å", "spin_on_each_atom": {"HSE06": 0.363, "DD-PBE0": 0.365, "r²SCAN": 0.361, "PBEsol": 0.352}, "spin_in_its_sphere_in_HSE06": {"s": 0.012, "p": 0.314}, "isotropic_a_MHz": {"HSE06": -79.3, "DD-PBE0": -74.7, "r²SCAN": -91.8, "PBEsol": -55.8}, "core's_part_of_a_in_HSE06_MHz": 51.2, "axial_b_MHz": {"HSE06": -60.0, "DD-PBE0": -60.2, "r²SCAN": -59.7, "PBEsol": -56.1}, "principal_values_in_HSE06_MHz": [-199, -19.5, -19.1], "axis_of_b_in_HSE06": "0.39 0.92 0.07", "quadrupole_coupling_eQVzz/h_MHz": {"HSE06": -5.63, "DD-PBE0": -5.67, "r²SCAN": -5.52, "PBEsol": -5.21}, "η_in_HSE06": 0.18}, {"nucleus": "⁹¹Zr", "count": 1, "place_Å": "-4.35 -3.70 -2.59", "from_the_nearest_atom_with_the_most_spin_Å": 3.97, "neighbours": "7 O at 2.02 to 2.30 Å", "spin_on_each_atom": {"HSE06": 0.009, "DD-PBE0": 0.009, "r²SCAN": 0.009, "PBEsol": 0.01}, "spin_in_its_sphere_in_HSE06": {"s": 0.003, "p": 0.003, "d": 0.003, "f": 0.001}, "isotropic_a_MHz": {"HSE06": -18.8, "DD-PBE0": -18.8, "r²SCAN": -17.0, "PBEsol": -14.6}, "axial_b_MHz": {"HSE06": -5.29, "DD-PBE0": -5.42, "r²SCAN": -5.61, "PBEsol": -5.95}, "principal_values_in_HSE06_MHz": [-29.4, -13.7, -13.4], "axis_of_b_in_HSE06": "0.74 0.25 0.62", "quadrupole_coupling_eQVzz/h_MHz": {"HSE06": 22.5, "DD-PBE0": 22.5, "r²SCAN": 22.1, "PBEsol": 22.3}, "η_in_HSE06": 0.49}, {"nucleus": "¹⁷⁷Hf", "count": 1, "place_Å": "-4.12 -1.35 0.03", "from_the_nearest_atom_with_the_most_spin_Å": 2.08, "neighbours": "7 O at 2.03 to 2.27 Å", "spin_on_each_atom": {"HSE06": -0.014, "DD-PBE0": -0.013, "r²SCAN": -0.013, "PBEsol": -0.01}, "spin_in_its_sphere_in_HSE06": {"s": -0.001, "p": -0.001, "d": -0.014}, "isotropic_a_MHz": {"HSE06": -25.5, "DD-PBE0": -24.1, "r²SCAN": -23.0, "PBEsol": -18.7}, "axial_b_MHz": {"HSE06": 0.71, "DD-PBE0": 0.72, "r²SCAN": 0.71, "PBEsol": 0.84}, "principal_values_in_HSE06_MHz": [-26.9, -25.5, -24.0]}, {"nucleus": "⁹¹Zr", "count": 1, "place_Å": "-1.64 -1.38 -2.74", "from_the_nearest_atom_with_the_most_spin_Å": 2.1, "neighbours": "7 O at 2.02 to 2.40 Å", "spin_on_each_atom": {"HSE06": -0.013, "DD-PBE0": -0.012, "r²SCAN": -0.012, "PBEsol": -0.008}, "spin_in_its_sphere_in_HSE06": {"s": -0.002, "p": -0.001, "d": -0.01}, "isotropic_a_MHz": {"HSE06": 15.0, "DD-PBE0": 12.7, "r²SCAN": 11.4, "PBEsol": 9.29}, "axial_b_MHz": {"HSE06": 0.87, "DD-PBE0": 0.81, "r²SCAN": 0.72, "PBEsol": 0.54}, "principal_values_in_HSE06_MHz": [16.7, 14.6, 13.7], "axis_of_b_in_HSE06": "0.76 0.54 -0.37", "quadrupole_coupling_eQVzz/h_MHz": {"HSE06": 27.6, "DD-PBE0": 27.5, "r²SCAN": 27.1, "PBEsol": 26.3}, "η_in_HSE06": 0.39}, {"nucleus": "¹⁷⁷Hf", "count": 1, "place_Å": "-1.35 -3.64 -0.04", "from_the_nearest_atom_with_the_most_spin_Å": 3.14, "neighbours": "7 O at 2.04 to 2.27 Å", "spin_on_each_atom": {"HSE06": -0.004, "DD-PBE0": -0.004, "r²SCAN": -0.004, "PBEsol": -0.004}, "spin_in_its_sphere_in_HSE06": {"d": -0.003}, "isotropic_a_MHz": {"HSE06": -5.6, "DD-PBE0": -5.5, "r²SCAN": -6.05, "PBEsol": -5.74}, "axial_b_MHz": {"HSE06": -0.24, "DD-PBE0": -0.23, "r²SCAN": -0.27, "PBEsol": -0.21}, "principal_values_in_HSE06_MHz": [-6.07, -5.4, -5.32], "axis_of_b_in_HSE06": "0.72 -0.25 0.65"}], "agreement_between_methods": {"about": "Each is against HSE06. The overlap is 1 − Σ|s − s′|/Σ(|s| + |s′|) over all atoms, and is 1 where their spins are the same. The counts and the mean are over the shells above that have a principal value of 5 MHz or more in HSE06, and the mean is of the changes' sizes, in the principal value whose axis lies nearest to that of HSE06's largest. DD-PBE0 has nearly HSE06's share of exact exchange in this host, so their agreement is little test.", "DD-PBE0": {"overlap_of_the_atoms'_spins": 0.99, "shells_with_the_same_sign_of_a": "7 of 7", "same_strongest_shell": true, "mean_change_in_the_largest_principal_value_percent": 4}, "r²SCAN": {"overlap_of_the_atoms'_spins": 0.96, "shells_with_the_same_sign_of_a": "7 of 7", "same_strongest_shell": true, "mean_change_in_the_largest_principal_value_percent": 11}, "PBEsol": {"overlap_of_the_atoms'_spins": 0.9, "shells_with_the_same_sign_of_a": "7 of 7", "same_strongest_shell": true, "mean_change_in_the_largest_principal_value_percent": 18}}, "host_crystal": {"space_group": "Pc", "primitive_cell_Å": ["0.0000 5.0511 0.0000", "-0.0077 0.0000 5.0781", "5.2654 0.0000 -0.0080"], "supercell_matrix": [[-2, 1, -1], [1, -2, -1], [-1, -2, 1]], "nearest_image_Å": 12.5}, "run_times": ["a rough start in PBEsol or PBEsol+U, an HSE06 relaxation, and the couplings in HSE06 and then in the three other methods, in VASP (144 atoms): 11,322 s on 16 vCPUs (AMD EPYC)."]}